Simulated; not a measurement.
{"formula": "C15H10F3N5O2", "space_group": "P-1", "property": "band gap", "method": {"name": "HSE06, without phonons or spin–orbit coupling, but for the values that name the coupling", "program": "dft", "known_error": ""}, "notes": ["Coordinates of k are in the reciprocal axes of the conventional cell."], "values": {"band_gap_eV": 2.49, "gap_type": "direct", "valence_top_at": "zone-boundary point k = (0, 0.5, 0)", "conduction_bottom_at": "zone-boundary point k = (0, 0.5, 0)", "least_direct_gap_eV": 2.49, "band_gap_with_spin_orbit_eV": 2.49}, "structure": {"cell": {"a": 5.843, "b": 8.471, "c": 14.524, "alpha": 82.05, "beta": 79.39, "gamma": 83.01}, "sites": [["C", "2i", 0.0143, 0.1431, 0.155], ["C", "2i", 0.0376, 0.9768, 0.1675], ["C", "2i", 0.038, 0.7158, 0.5273], ["C", "2i", 0.0733, 0.9323, 0.6139], ["C", "2i", 0.1058, 0.0983, 0.8776], ["C", "2i", 0.1542, 0.774, 0.8941], ["C", "2i", 0.1638, 0.0677, 0.3486], ["C", "2i", 0.1971, 0.2847, 0.433], ["C", "2i", 0.1732, 0.8227, 0.5517], ["C", "2i", 0.2042, 0.8846, 0.2221], ["C", "2i", 0.2992, 0.1762, 0.3702], ["C", "2i", 0.3047, 0.8592, 0.9319], ["C", "2i", 0.3292, 0.7355, 0.2135], ["C", "2i", 0.3635, 0.4201, 0.6878], ["C", "2i", 0.4715, 0.7175, 0.2827], ["H", "2i", 0.0883, 0.2283, 0.8742], ["H", "2i", 0.1248, 0.2121, 0.1824], ["H", "2i", 0.1162, 0.6338, 0.4765], ["H", "2i", 0.1747, 0.0209, 0.63], ["H", "2i", 0.3027, 0.3676, 0.4518], ["H", "2i", 0.321, 0.6539, 0.1638], ["H", "2i", 0.3549, 0.8248, 0.5187], ["H", "2i", 0.4829, 0.1729, 0.3395], ["H", "2i", 0.4362, 0.1377, 0.9915], ["H", "2i", 0.5185, 0.6726, 0.9822], ["O", "2i", -0.0028, 0.463, 0.1083], ["O", "2i", 0.3423, 0.5269, 0.9335], ["N", "2i", 0.1659, 0.6027, 0.9072], ["N", "2i", 0.2763, 0.9431, 0.2943], ["N", "2i", 0.2663, 0.0215, 0.925], ["N", "2i", 0.4407, 0.8422, 0.3315], ["N", "2i", 0.4789, 0.7925, 0.9759], ["F", "2i", 0.1376, 0.3904, 0.7104], ["F", "2i", 0.3853, 0.5513, 0.7269], ["F", "2i", 0.4051, 0.4586, 0.5933]], "relaxed_in": "r²SCAN+rVV10", "starting_structure": "a measured one from the Crystallography Open Database"}, "ground_state": {"method": "r²SCAN+rVV10", "program": "dft", "energy_above_hull_meV_per_atom": 368, "band_gap_eV": 1.78, "magnetic_order": "none"}, "notes_on_the_results": {"notes": ["The conduction bands are as low at the zone-boundary point k = (0, 0.5, 0.5), to within 0.01 eV.", "Spin–orbit coupling doesn't change the gap in r²SCAN on this structure, and so is taken not to change HSE06's.", "The remaining notes are on the crystal's structure and ground state.", "Its volume ends 6% smaller than in the measured structure from which it began. The calculation leaves out thermal and zero-point expansion."]}, "run_times": {"this_property": ["HSE06 single point with band energies (70 atoms, 18 k-points, bands at 6 k-points): 66 s on 32 vCPUs (Intel Xeon).", "r²SCAN single point, 2 runs (70 atoms): 17 s (18 k-points) and 18 s (60 k-points) on 16 vCPUs.", "r²SCAN single point with band energies, 2 runs (70 atoms, 18 k-points): 19 s (bands at 45 k-points) and 36 s (bands at 75 k-points) on 16 vCPUs (AMD EPYC).", "r²SCAN+SOC single point with band energies (70 atoms, 18 k-points, with a search for the band edges over many further k-points): 26 s on 16 vCPUs (AMD EPYC).", "Together these used 66 vCPU-minutes.", "Of these, the runs added for a study of the band edges with spin–orbit coupling (methods run: r²SCAN, r²SCAN+SOC) used 31 vCPU-minutes.", "A calculation may also rest on runs that weren't added for it."]}}